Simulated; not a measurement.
{"formula": "La3Cu4In2", "space_group": "C2/m", "property": "electric field gradients and quadrupole couplings", "method": {"name": "r²SCAN", "program": "dft", "known_error": "In our tests on 74 crystals, 83 quadrupole couplings of various elements lay typically 10% from the measured ones, and within 25% four times in five, though small ones can be far off."}, "notes": ["The gradients are for atoms at rest. Vzz is the tensor's principal value of largest size. A coupling is the size of eQVzz/h, for the isotope's tabulated quadrupole moment Q (Stone, IAEA, INDC(NDS)-0833, 2021). A site's number counts its element's sites in the structure's order.", "Spin–orbit coupling is left out, which can move the gradients at and beside In. In our tests it moved some heavy elements' by next to nothing, and Bi's in Bi₂Se₃ by over half."], "caution": "Some of these results are doubtful; see the notes after them.", "values": {"sites": {"La1": {"Vzz_1e21_V_per_m2": 5.99, "asymmetry": 0.21, "isotope": "139La", "quadrupole_coupling_size_MHz": 29.8, "highest_NQR_line_MHz": 6.37}, "La2": {"Vzz_1e21_V_per_m2": 6.4, "asymmetry": 0.69, "isotope": "139La", "quadrupole_coupling_size_MHz": 31.9, "highest_NQR_line_MHz": 6.49}, "Cu1": {"Vzz_1e21_V_per_m2": 6.73, "asymmetry": 0.34, "Vzz_axis": "at 80° to its shortest bond (to Cu)", "isotope": "63Cu", "quadrupole_coupling_size_MHz": 35.8, "highest_NQR_line_MHz": 18.2}, "Cu2": {"Vzz_1e21_V_per_m2": 5.95, "asymmetry": 0.46, "Vzz_axis": "at 69° to its shortest bond (to Cu)", "isotope": "63Cu", "quadrupole_coupling_size_MHz": 31.7, "highest_NQR_line_MHz": 16.4}, "In": {"Vzz_1e21_V_per_m2": -3.53, "asymmetry": 0.16, "isotope": "115In", "quadrupole_coupling_size_MHz": 65.9, "highest_NQR_line_MHz": 11.0}}}, "structure": {"cell": {"a": 10.389, "b": 4.444, "c": 8.993, "beta": 95.72}, "sites": [["La", "2a", 0, 0, 0], ["La", "4i", 0.3717, 0, 0.6216], ["Cu", "4i", 0.0737, 0, 0.6237], ["Cu", "4i", 0.2771, 0, 0.9315], ["In", "4i", 0.3223, 0, 0.2253]], "relaxed_in": "r²SCAN", "starting_structure": "a calculated one from the Alexandria database"}, "ground_state": {"method": "r²SCAN", "program": "dft", "energy_above_hull_meV_per_atom": 50, "magnetic_order": "none"}, "notes_on_the_results": {"notes": ["By Löwdin's projections, Cu1's d orbitals hold 9.72 electrons, and dxy + dx²−y² − (dxz + dyz)/2 − dz² is +0.01, with z along the axis of Vzz; Cu2's d orbitals hold 9.73 electrons, and dxy + dx²−y² − (dxz + dyz)/2 − dz² is 0.00, with z along the axis of Vzz. These counts move charge from anions to cations, so they compare only between sites with like neighbours, and to about 0.03 electron. A positive imbalance makes Vzz more positive, but uneven p orbitals, which aren't counted, often outweigh it.", "At La1, La2 and In, a coarser mesh of k-points may change the gradient by up to a quarter, or by 0.04 × 10²¹ V/m² where it is small."]}, "run_times": {"this_property": ["r²SCAN single point with electric field gradients, 2 runs (9 atoms): 25 s (960 k-points) and 56 s (2,160 k-points) on 16 vCPUs (AMD EPYC).", "r²SCAN single point (9 atoms, 450 k-points): 23 s on 16 vCPUs (AMD EPYC).", "Together these used 28 vCPU-minutes."]}}